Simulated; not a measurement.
{"title": "an adsorbed RuO₃ taking Cl from the terrace, and leaving as RuO₃Cl, on Ru(0001) with 1 Cl on the cell's terrace", "sort": "a metal adatom's uptake of a ligand, and its desorption", "process": "chemical etching, by neutral molecules or atoms in a vacuum, with no ions, light or solvent", "equation": "*RuO₃ + *Cl → RuO₃Cl(g)", "notation": "A star marks an atom or group that is bound to the metal, and (g) one molecule in the gas. The adatom is written with every ligand that touches it, whether or not that also touches the terrace.", "surface": "Ru(0001), with one Ru adatom as *RuO₃, and 1 further Cl on the terrace in each cell (1.0 per nm²). A learned potential relaxed 240 arrangements, and DFT 3 of the lowest that have just those ligands on the adatom, a further Cl near it and a whole terrace. The lowest that kept those ligands and the terrace in DFT is used, and another form may be lower.", "series": [{"series": "A metal's adatom takes a ligand from the terrace and desorbs (the element that it takes: Cl; the atoms of that element that it already has: 0; its other ligands, which are O atoms: 3; the atoms of that element on the cell's terrace: 1)", "what_changes": "the metal and its face", "here": "Ru on Ru(0001)"}, {"series": "A metal's adatom takes a ligand from the terrace and desorbs (the metal and its face: Ru on Ru(0001); the atoms of that element that it already has: 0; its other ligands, which are O atoms: 3; the atoms of that element on the cell's terrace: 1)", "what_changes": "the element that it takes", "here": "Cl"}, {"series": "A metal's adatom takes a ligand from the terrace and desorbs (the metal and its face: Ru on Ru(0001); the element that it takes: Cl; the atoms of that element that it already has: 0; the atoms of that element on the cell's terrace: 1)", "what_changes": "its other ligands, which are O atoms", "here": 3}, {"series": "A metal's adatom takes a ligand from the terrace and desorbs (the metal and its face: Ru on Ru(0001); the element that it takes: Cl; the atoms of that element that it already has: 0; its other ligands, which are O atoms: 3)", "what_changes": "the atoms of that element on the cell's terrace", "here": 1}], "method": {"slab": "The slab was cut from the bulk crystal, with 4 atomic layers. The lowest 2 are held at the bulk's places. For this record DFT relaxed all but the 32 held atoms of the slab's 69 (Ru₆₅O₃Cl), in a periodic cell of 10.79 by 10.79 Å at 120° (1.01 nm²) that is 22.5 Å high.", "dft": "Plane-wave PAW DFT, with a cutoff of 540 eV (around which the plane waves fade out), a 3×3 mesh of k-points shifted from Γ by 0.5 and 0.5 of a step, Gaussian smearing of 0.2 eV and a dipole correction. Each gas is one molecule in a box, at the same cutoff. Structures were converged on r²SCAN+rVV10's own forces, to 0.03 eV/Å unless a doubt says otherwise, by our optimiser, in which a learned potential only chooses the next point. Each energy is then a single point with a search for lower electronic states, magnetic ones included. The values in rev-vdW-DF2 and RPBE are such single points on r²SCAN+rVV10's structures, and not those methods' own minima or saddles. RPBE has no dispersion term, so can put a state that dispersion binds, as it does a large adsorbed molecule, far too high.", "search": "Paths were searched with the potential PET-MAD (PET-MAD-S 1.6, learned from r²SCAN without spin), with D3(BJ) added. From 2 choices of reacting atoms it relaxed 368 poses with the bonds half made, tried to climb from 16 of them to saddles, and drove the bonds from 78 other starts, and found 7 paths, repeats included. The choices were of these sorts: with Cl pulled along the terrace; with Cl pulled off the terrace. 3 of the lowest paths were then tried in DFT. Each saddle has a negative curvature in DFT, and was followed down on both sides. A lower path, or another reaction altogether, may exist. Beside those counts, a second search from 23 new starts, with another learned potential, offered DFT one further path. A further search with the first potential set a terrace's Cl down all around the group, and pulled it in from 3 places where it came to rest. That gave no path, or none that looked clearly better, for DFT to follow. The path from those searches leaves out a move of over 1 Å on the terrace. So a learned potential tried 376 hops, turns and uptakes, in search of a whole route, with any minima that the terrace's symmetry or an exchange of like atoms relates taken as one. DFT sized 2 routes, by a few steps of relaxation at new minima, and across the proposed modes of new saddles. The record gives the best that DFT then followed, with each saddle converged and followed down on both sides. Not every saddle's vibrations were calculated, and at those without, only a few directions were tested for a second negative curvature.", "zero_point_terms": "They are harmonic, from the vibrations of 8 atoms at and around the reacting bonds, with all the others held.", "warnings": "The optimiser's points go through the program's interface for dynamics, which can warn of a trajectory's energy whenever the search jumps to an unrelated structure. A real change of electronic state at a given structure shows against its single point, and is then listed as a doubt."}, "known_errors": ["This sort of step hasn't been checked against measurements. In a related check of 14 measured bonds of H, O, Cl and I atoms to metals, r²SCAN+rVV10 overbound by a mean 12% (28% in the four with a halogen), where RPBE erred by 5%.", "In 25 such steps whose site and path were searched again, from other seeds and harder, the barrier moved by a mean 0.09 eV (16%). It fell by 0.1 to 0.2 eV in four, and rose by 0.1 to 0.5 eV in six. ", "Energies are electronic ones, extrapolated to no smearing, with no zero-point, thermal or entropy terms and no spin–orbit coupling. They hold for this slab and coverage, and the slab's size wasn't varied for this case.", "The adatom stands for one that a step edge, an ion or earlier etching has supplied, and the cost of making it isn't included. Real metals often etch through a thicker reacted layer, or as dimers and trimers, which weren't calculated."], "doubts": ["The leaving molecule has an open shell, for which semilocal DFT without spin–orbit coupling is less sure. That bears only on the energies to the gas.", "Some of these results are doubtful; see the notes after them."], "reacting_bonds": {"mechanism_searched": "The adatom binds one more Cl, which may also stay bound to the terrace. The path ends at the adsorbed RuO₃Cl, if that has a minimum, and the desorption is then given only as an energy.", "bonds_to_form": ["Ru65–Cl69"], "bonds_free_to_break_or_stay": ["Ru57–Cl69", "Ru60–Cl69", "Ru61–Cl69"]}, "outcome": "6 saddles were found on the path. The step's largest rise is from the surface before the step to the products apart. At the path's end the new ligand is on 3 terrace atoms.", "values": [{"quantity": "barrier"}, {"quantity": "reverse barrier"}, {"quantity": "largest rise", "definition": "Each method's own largest rise from one state to a later one, between the reactants and the products, among the states that it calculated. In r²SCAN+rVV10 it's from the surface before the step to the products apart.", "eV": {"r²SCAN+rVV10": 6.87, "rev-vdW-DF2": 6.17, "RPBE": 4.31}, "agreement": "The slab's 2 methods with dispersion span 0.70 eV, or 10% of r²SCAN+rVV10's value.", "zero_point_term_to_add_eV": {"r²SCAN+rVV10": -0.04}}, {"quantity": "reaction energy", "definition": "The energy of the products apart less that of the surface before the step. It's negative where the step releases energy. The surface after was relaxed from an earlier path's end, and may not be in its lowest form.", "eV": {"r²SCAN+rVV10": 6.87, "rev-vdW-DF2": 6.17, "RPBE": 4.31}, "agreement": "The slab's 2 methods with dispersion agree on the sign, and span 0.70 eV, or 10% of r²SCAN+rVV10's value. RPBE, without dispersion, has the same sign as r²SCAN+rVV10.", "zero_point_term_to_add_eV": {"r²SCAN+rVV10": -0.04}}, {"quantity": "reaction energy before anything leaves", "definition": "The energy of the path's end less that of the surface before the step. The path's end may not be the adsorbed product's lowest form.", "eV": {"r²SCAN+rVV10": 0.79, "rev-vdW-DF2": 0.78, "RPBE": 1.1}, "agreement": "The slab's 2 methods with dispersion agree on the sign, and span 0.01 eV, or 1% of r²SCAN+rVV10's value. RPBE, without dispersion, has the same sign as r²SCAN+rVV10.", "zero_point_term_to_add_eV": {"r²SCAN+rVV10": -0.05}}, {"quantity": "desorption energy of what leaves", "definition": "The energy of the products apart less that of the path's end. It includes the surface's relaxation afterwards, and no barrier to it was searched for. The path's end may not be the adsorbed product's lowest form.", "eV": {"r²SCAN+rVV10": 6.08, "rev-vdW-DF2": 5.39, "RPBE": 3.21}, "agreement": "The slab's 2 methods with dispersion agree on the sign, and span 0.69 eV, or 11% of r²SCAN+rVV10's value. RPBE, without dispersion, has the same sign as r²SCAN+rVV10.", "zero_point_term_to_add_eV": {"r²SCAN+rVV10": 0.01}}, {"quantity": "reaction energy to the lowest adsorbed product found", "definition": "The energy of the lowest adsorbed product of a separate search, to which no path is given, less that of the surface before the step. In it the adatom is on 3 terrace atoms, and has O at 1.84 Å (on 1 terrace atom), O at 1.86 Å (on 1 terrace atom), O at 2.38 Å (on 3 terrace atoms) and Cl at 2.55 Å (on 2 terrace atoms).", "eV": {"r²SCAN+rVV10": 0.63, "rev-vdW-DF2": 0.58, "RPBE": 0.7}, "agreement": "The slab's 2 methods with dispersion agree on the sign, and span 0.05 eV, or 8% of r²SCAN+rVV10's value. RPBE, without dispersion, has the same sign as r²SCAN+rVV10.", "zero_point_term_to_add_eV": {"r²SCAN+rVV10": -0.03}}, {"quantity": "desorption energy from the lowest adsorbed product found", "definition": "The energy of the products apart less that of this adsorbed product. No barrier to it was searched for.", "eV": {"r²SCAN+rVV10": 6.24, "rev-vdW-DF2": 5.58, "RPBE": 3.61}, "agreement": "The slab's 2 methods with dispersion agree on the sign, and span 0.66 eV, or 11% of r²SCAN+rVV10's value. RPBE, without dispersion, has the same sign as r²SCAN+rVV10.", "zero_point_term_to_add_eV": {"r²SCAN+rVV10": -0.01}}], "notes": ["Where two minima follow each other on the path, the saddle between them wasn't located. They can differ in conformation or in bonding."], "states": {"about": "All of these are r²SCAN+rVV10's, unless a key names another method. An atom's number is its place in the cell, and a bonded neighbour is any atom within about 1.3 times the sum of the covalent radii, which at a saddle can be a mere contact. Energies count from the surface before the step, with any arriving gas far away. An imaginary wavenumber is from DFT's curvature along a direction that the optimiser's model gave, so its size is a lower limit. Atoms' moments are Hirshfeld's. Where a molecule has no bound empty level, its LUMO is a state of its box. A d band's centre is taken from 10 eV below the Fermi level to 5 eV above. The dipole is the whole cell's, and is positive where its positive end is on top.", "in_order": [{"state": "the surface before the step", "is": "a minimum", "energy_eV": 0.0, "lengths_Å": {"Ru65–Cl69": 4.18, "Ru57–Cl69": 4.59, "Ru60–Cl69": 6.47, "Ru61–Cl69": 4.62}, "bonded_neighbours_Å": {"Ru57": "9 Ru at 2.57 to 2.70", "Ru60": "9 Ru at 2.54 to 2.72", "Ru61": "9 Ru at 2.54 to 2.74", "Ru65": "O66 1.80, O67 1.81, O68 1.81, Ru54 2.56, Ru55 2.56, Ru50 2.57", "Cl69": "Ru63 2.45, Ru51 2.48, Ru62 2.50"}, "bader_charges_e": {"Ru57": -0.04, "Ru60": -0.02, "Ru61": -0.01, "Ru65": 1.3, "Cl69": -0.47}, "work_function_eV": 5.15, "d_band_centres_from_the_fermi_level_eV": {"Ru57": -1.69, "Ru60": -1.72, "Ru61": -1.72, "Ru65": -2.47}, "dipole_e_Å": 0.0}, {"state": "the path's start", "is": "a minimum", "energy_eV": 0.0, "lengths_Å": {"Ru65–Cl69": 4.18, "Ru57–Cl69": 4.59, "Ru60–Cl69": 6.47, "Ru61–Cl69": 4.62}}, {"state": "saddle 1", "is": "a saddle", "energy_eV": 0.86, "lengths_Å": {"Ru65–Cl69": 4.43, "Ru57–Cl69": 4.56, "Ru60–Cl69": 6.52, "Ru61–Cl69": 4.55}, "angles_deg": {"Ru57–Cl69–Ru65": 90, "Ru60–Cl69–Ru65": 161, "Ru61–Cl69–Ru65": 56}, "imaginary_wavenumber_per_cm": 65, "bonded_neighbours_Å": {"Ru57": "9 Ru at 2.56 to 2.75", "Ru60": "9 Ru at 2.57 to 2.72", "Ru61": "9 Ru at 2.55 to 2.69", "Ru65": "O67 1.82, O68 1.83, O66 1.84, Ru54 2.46, Ru50 2.60, Ru55 3.00, Ru49 3.03", "Cl69": "Ru62 2.48, Ru63 2.48, Ru51 2.50"}, "bader_charges_e": {"Ru57": -0.04, "Ru60": -0.04, "Ru61": 0.02, "Ru65": 1.27, "Cl69": -0.48}, "work_function_eV": 5.17, "dipole_e_Å": -0.01, "other_bonds_since_the_reactants": "Ru49–Ru65 and Ru49–O66 formed, and Ru50–O66 parted"}, {"state": "intermediate 1", "is": "a minimum", "energy_eV": 0.4, "lengths_Å": {"Ru65–Cl69": 4.82, "Ru57–Cl69": 4.58, "Ru60–Cl69": 6.44, "Ru61–Cl69": 4.63}, "other_bonds_since_the_reactants": "Ru49–Ru65, Ru49–O66 and Ru50–O67 formed, and Ru50–O66, Ru55–Ru65 and Ru55–O67 parted"}, {"state": "saddle 2", "is": "a saddle", "energy_eV": 0.53, "lengths_Å": {"Ru65–Cl69": 5.13, "Ru57–Cl69": 4.15, "Ru60–Cl69": 6.21, "Ru61–Cl69": 4.55}, "angles_deg": {"Ru57–Cl69–Ru65": 80, "Ru60–Cl69–Ru65": 157, "Ru61–Cl69–Ru65": 46}, "imaginary_wavenumber_per_cm": 85, "bonded_neighbours_Å": {"Ru57": "9 Ru at 2.55 to 2.71", "Ru60": "9 Ru at 2.57 to 2.69", "Ru61": "9 Ru at 2.55 to 2.76", "Ru65": "O67 1.81, O66 1.81, O68 1.81, Ru54 2.58, Ru49 2.58, Ru50 2.59", "Cl69": "Ru63 2.42, Ru62 2.43"}, "bader_charges_e": {"Ru57": -0.04, "Ru60": -0.05, "Ru61": -0.01, "Ru65": 1.29, "Cl69": -0.47}, "work_function_eV": 5.2, "dipole_e_Å": -0.03, "other_bonds_since_the_reactants": "Ru49–Ru65, Ru49–O66 and Ru50–O67 formed, and Ru50–O66, Ru51–Cl69, Ru55–Ru65 and Ru55–O67 parted"}, {"state": "intermediate 2", "is": "a minimum", "energy_eV": 0.36, "lengths_Å": {"Ru65–Cl69": 5.62, "Ru57–Cl69": 3.72, "Ru60–Cl69": 5.93, "Ru61–Cl69": 4.56}, "other_bonds_since_the_reactants": "Ru49–Ru65, Ru49–O66, Ru50–O67 and Ru58–Cl69 formed, and Ru50–O66, Ru51–Cl69, Ru55–Ru65 and Ru55–O67 parted"}, {"state": "saddle 3", "is": "a saddle", "energy_eV": 0.52, "lengths_Å": {"Ru65–Cl69": 5.45, "Ru57–Cl69": 3.15, "Ru60–Cl69": 5.3, "Ru61–Cl69": 4.13}, "angles_deg": {"Ru57–Cl69–Ru65": 84, "Ru60–Cl69–Ru65": 68, "Ru61–Cl69–Ru65": 44}, "imaginary_wavenumber_per_cm": 86, "bonded_neighbours_Å": {"Ru57": "9 Ru at 2.54 to 2.72", "Ru60": "9 Ru at 2.57 to 2.71", "Ru61": "9 Ru at 2.54 to 2.76", "Ru65": "O66 1.81, O68 1.81, O67 1.81, Ru49 2.58, Ru50 2.59, Ru54 2.59", "Cl69": "Ru62 2.42, Ru58 2.42"}, "bader_charges_e": {"Ru57": 0.01, "Ru60": -0.05, "Ru61": -0.01, "Ru65": 1.29, "Cl69": -0.48}, "work_function_eV": 5.2, "dipole_e_Å": -0.03, "other_bonds_since_the_reactants": "Ru49–Ru65, Ru49–O66, Ru50–O67 and Ru58–Cl69 formed, and Ru50–O66, Ru51–Cl69, Ru55–Ru65, Ru55–O67 and Ru63–Cl69 parted"}, {"state": "intermediate 3", "is": "a minimum", "energy_eV": 0.35, "lengths_Å": {"Ru65–Cl69": 5.39, "Ru57–Cl69": 2.48, "Ru60–Cl69": 4.57, "Ru61–Cl69": 3.68}, "other_bonds_since_the_reactants": "Ru49–Ru65, Ru49–O66, Ru50–O67 and Ru58–Cl69 formed, and Ru50–O66, Ru51–Cl69, Ru55–Ru65, Ru55–O67 and Ru63–Cl69 parted"}, {"state": "saddle 4", "is": "a saddle", "energy_eV": 0.53, "lengths_Å": {"Ru65–Cl69": 4.73, "Ru57–Cl69": 2.43, "Ru60–Cl69": 4.12, "Ru61–Cl69": 3.07}, "angles_deg": {"Ru57–Cl69–Ru65": 109, "Ru60–Cl69–Ru65": 85, "Ru61–Cl69–Ru65": 53}, "imaginary_wavenumber_per_cm": 90, "bonded_neighbours_Å": {"Ru57": "Cl69 2.43, 9 Ru at 2.58 to 2.72", "Ru60": "9 Ru at 2.55 to 2.72", "Ru61": "9 Ru at 2.55 to 2.76", "Ru65": "O67 1.81, O66 1.81, O68 1.81, Ru54 2.58, Ru49 2.59, Ru50 2.60", "Cl69": "Ru62 2.42, Ru57 2.43"}, "bader_charges_e": {"Ru57": 0.1, "Ru60": -0.04, "Ru61": 0.05, "Ru65": 1.29, "Cl69": -0.48}, "work_function_eV": 5.19, "dipole_e_Å": -0.03, "other_bonds_since_the_reactants": "Ru49–Ru65, Ru49–O66 and Ru50–O67 formed, and Ru50–O66, Ru51–Cl69, Ru55–Ru65, Ru55–O67 and Ru63–Cl69 parted"}, {"state": "intermediate 4", "is": "a minimum", "energy_eV": 0.37, "lengths_Å": {"Ru65–Cl69": 4.18, "Ru57–Cl69": 2.46, "Ru60–Cl69": 3.68, "Ru61–Cl69": 2.47}, "other_bonds_since_the_reactants": "Ru49–Ru65, Ru49–O66 and Ru50–O67 formed, and Ru50–O66, Ru51–Cl69, Ru55–Ru65, Ru55–O67 and Ru63–Cl69 parted"}, {"state": "saddle 5", "is": "a saddle", "energy_eV": 0.5, "lengths_Å": {"Ru65–Cl69": 4.31, "Ru57–Cl69": 2.43, "Ru60–Cl69": 3.15, "Ru61–Cl69": 2.42}, "angles_deg": {"Ru57–Cl69–Ru65": 123, "Ru60–Cl69–Ru65": 106, "Ru61–Cl69–Ru65": 61}, "imaginary_wavenumber_per_cm": 82, "bonded_neighbours_Å": {"Ru57": "Cl69 2.43, 9 Ru at 2.59 to 2.72", "Ru60": "9 Ru at 2.54 to 2.72", "Ru61": "Cl69 2.42, 9 Ru at 2.56 to 2.76", "Ru65": "O68 1.81, O66 1.81, O67 1.81, Ru54 2.59, Ru49 2.59, Ru50 2.59", "Cl69": "Ru61 2.42, Ru57 2.43"}, "bader_charges_e": {"Ru57": 0.1, "Ru60": 0.01, "Ru61": 0.13, "Ru65": 1.29, "Cl69": -0.48}, "work_function_eV": 5.21, "dipole_e_Å": -0.04, "other_bonds_since_the_reactants": "Ru49–Ru65, Ru49–O66 and Ru50–O67 formed, and Ru50–O66, Ru51–Cl69, Ru55–Ru65, Ru55–O67, Ru62–Cl69 and Ru63–Cl69 parted"}, {"state": "intermediate 5", "is": "a minimum", "energy_eV": 0.32, "lengths_Å": {"Ru65–Cl69": 4.64, "Ru57–Cl69": 2.48, "Ru60–Cl69": 2.48, "Ru61–Cl69": 2.46}, "bonded_neighbours_Å": {"Ru57": "Cl69 2.48, 9 Ru at 2.59 to 2.73", "Ru60": "Cl69 2.48, 9 Ru at 2.59 to 2.73", "Ru61": "Cl69 2.46, 9 Ru at 2.55 to 2.75", "Ru65": "O68 1.81, O66 1.81, O67 1.81, Ru49 2.59, Ru54 2.59, Ru50 2.59", "Cl69": "Ru61 2.46, Ru60 2.48, Ru57 2.48"}, "bader_charges_e": {"Ru57": 0.08, "Ru60": 0.08, "Ru61": 0.12, "Ru65": 1.29, "Cl69": -0.47}, "work_function_eV": 5.15, "dipole_e_Å": 0.0, "other_bonds_since_the_reactants": "Ru49–Ru65, Ru49–O66 and Ru50–O67 formed, and Ru50–O66, Ru51–Cl69, Ru55–Ru65, Ru55–O67, Ru62–Cl69 and Ru63–Cl69 parted"}, {"state": "intermediate 6", "is": "a minimum", "energy_eV": 0.96, "lengths_Å": {"Ru65–Cl69": 3.29, "Ru57–Cl69": 2.5, "Ru60–Cl69": 2.49, "Ru61–Cl69": 2.49}, "other_bonds_since_the_reactants": "Ru49–Ru65, Ru49–O66, Ru50–O67, Ru61–Ru65, Ru62–O67 and Ru64–O66 formed, and Ru50–O66, Ru51–Cl69, Ru54–Ru65, Ru55–Ru65, Ru55–O67, Ru62–Cl69 and Ru63–Cl69 parted"}, {"state": "saddle 6", "is": "a saddle", "energy_eV": 0.96, "lengths_Å": {"Ru65–Cl69": 3.01, "Ru57–Cl69": 2.54, "Ru60–Cl69": 2.55, "Ru61–Cl69": 2.47}, "angles_deg": {"Ru57–Cl69–Ru65": 109, "Ru60–Cl69–Ru65": 109, "Ru61–Cl69–Ru65": 54}, "imaginary_wavenumber_per_cm": 87, "bonded_neighbours_Å": {"Ru57": "Cl69 2.54, 9 Ru at 2.58 to 2.74", "Ru60": "Cl69 2.55, 9 Ru at 2.58 to 2.74", "Ru61": "Cl69 2.47, 10 Ru at 2.53 to 2.87", "Ru65": "O68 1.91, O67 1.99, O66 2.00, Ru49 2.51, Ru50 2.51, Ru61 2.54", "Cl69": "Ru61 2.47, Ru57 2.54, Ru60 2.55"}, "bader_charges_e": {"Ru57": 0.07, "Ru60": 0.07, "Ru61": 0.14, "Ru65": 1.02, "Cl69": -0.49}, "moments_muB": {"cell": 0.35, "Ru57": -0.01, "Ru60": -0.01, "Ru61": 0.03, "Ru65": 0.48, "Cl69": 0.0}, "work_function_eV": 5.06, "dipole_e_Å": 0.05, "other_bonds_since_the_reactants": "Ru49–Ru65, Ru49–O66, Ru50–O67, Ru62–O67 and Ru64–O66 formed, and Ru50–O66, Ru51–Cl69, Ru54–Ru65, Ru55–Ru65, Ru55–O67, Ru62–Cl69 and Ru63–Cl69 parted"}, {"state": "the path's end", "is": "a minimum", "energy_eV": 0.79, "lengths_Å": {"Ru65–Cl69": 2.63, "Ru57–Cl69": 2.64, "Ru60–Cl69": 2.73, "Ru61–Cl69": 2.49}, "bonded_neighbours_Å": {"Ru57": "9 Ru at 2.57 to 2.73, Cl69 2.64", "Ru60": "9 Ru at 2.56 to 2.74, Cl69 2.73", "Ru61": "10 Ru at 2.43 to 2.92, Cl69 2.49", "Ru65": "O68 2.00, O67 2.02, O66 2.06, Ru61 2.43, Ru49 2.51, Ru50 2.55, Cl69 2.63", "Cl69": "Ru61 2.49, Ru65 2.63, Ru57 2.64, Ru60 2.73"}, "bader_charges_e": {"Ru57": 0.06, "Ru60": 0.05, "Ru61": 0.15, "Ru65": 0.95, "Cl69": -0.49}, "work_function_eV": 5.08, "dipole_e_Å": 0.04, "other_bonds_since_the_reactants": "Ru49–Ru65, Ru49–O66, Ru49–O68, Ru50–O67, Ru61–Ru65, Ru62–O67 and Ru64–O66 formed, and Ru50–O66, Ru51–Cl69, Ru54–Ru65, Ru55–Ru65, Ru55–O67, Ru62–Cl69 and Ru63–Cl69 parted"}, {"state": "the surface after the step", "is": "a minimum", "bonded_neighbours_Å": {"Ru57": "9 Ru at 2.57 to 2.70", "Ru60": "9 Ru at 2.57 to 2.70", "Ru61": "9 Ru at 2.57 to 2.70"}, "bader_charges_e": {"Ru57": -0.06, "Ru60": -0.06, "Ru61": -0.06}, "work_function_eV": 5.15, "dipole_e_Å": 0.02}, {"state": "the leaving gas", "is": "a molecule of RuO₃Cl", "lengths_Å": {"Ru65–Cl69": 2.2}, "bonded_neighbours_Å": {"Ru65": "O66 1.68, O68 1.68, O67 1.71, Cl69 2.20", "Cl69": "Ru65 2.20"}, "bader_charges_e": {"Ru65": 2.12, "Cl69": -0.33}, "moments_muB": {"molecule": 1.0, "Ru65": 0.45, "O67": 0.43}, "homo_lumo_gap_eV": {"r²SCAN+rVV10": 0.74}}]}, "structures": {"about": "Positions in Å of the reacting groups and the atoms that hold them, with the vacuum along +z. The minima and saddles are r²SCAN+rVV10's. The slab is periodic in its plane, so two bonded atoms may be printed a cell apart.", "the path's start": "Ru49 1.35 0.72 12.29; Ru50 -0.09 3.03 12.39; Ru51 -1.40 5.48 12.29; Ru54 2.81 3.05 12.38; Ru55 1.35 5.59 12.40; Ru57 -4.05 0.77 12.30; Ru58 -5.39 3.09 12.29; Ru60 -2.68 -1.54 12.29; Ru61 -1.36 0.75 12.30; Ru62 -2.72 3.12 12.30; Ru63 1.34 -3.89 12.31; Ru64 -0.02 -1.54 12.29; Ru65 1.37 3.89 14.32; O66 -0.15 2.92 14.38; O67 1.32 5.70 14.40; O68 2.95 3.03 14.38; Cl69 -2.73 4.72 14.23", "saddle 1": "Ru49 1.29 0.78 12.47; Ru50 -0.04 3.08 12.23; Ru51 -1.39 5.48 12.29; Ru54 2.84 3.08 12.32; Ru55 1.29 5.45 12.44; Ru57 -4.06 0.75 12.30; Ru58 -5.38 3.11 12.28; Ru60 -2.71 -1.57 12.30; Ru61 -1.39 0.75 12.31; Ru62 -2.67 3.12 12.29; Ru63 1.34 -3.90 12.31; Ru64 -0.01 -1.55 12.30; Ru65 1.45 3.14 14.35; O66 0.77 1.44 14.33; O67 0.83 4.86 14.35; O68 3.28 3.07 14.24; Cl69 -2.71 4.65 14.24", "saddle 2": "Ru49 1.35 0.67 12.41; Ru50 -0.08 3.17 12.40; Ru51 -1.34 5.48 12.28; Ru54 2.79 3.17 12.39; Ru55 1.36 5.50 12.30; Ru57 -4.05 0.76 12.29; Ru58 -5.39 3.11 12.29; Ru60 -2.70 -1.55 12.30; Ru61 -1.39 0.75 12.29; Ru62 -2.72 3.12 12.30; Ru63 1.35 -3.89 12.31; Ru64 -0.02 -1.56 12.29; Ru65 1.37 2.33 14.38; O66 1.33 0.53 14.40; O67 -0.17 3.28 14.39; O68 2.95 3.21 14.39; Cl69 -3.37 4.31 14.32", "saddle 3": "Ru49 1.35 0.66 12.41; Ru50 -0.10 3.17 12.40; Ru51 -1.34 5.48 12.28; Ru54 2.79 3.17 12.40; Ru55 1.35 5.50 12.29; Ru57 -4.05 0.75 12.29; Ru58 -5.38 3.12 12.30; Ru60 -2.70 -1.56 12.30; Ru61 -1.38 0.74 12.29; Ru62 -2.72 3.12 12.30; Ru63 1.35 -3.88 12.29; Ru64 -0.02 -1.57 12.29; Ru65 1.35 2.34 14.38; O66 1.34 0.53 14.41; O67 -0.22 3.25 14.39; O68 2.91 3.24 14.39; Cl69 -4.05 3.15 14.32", "saddle 4": "Ru49 1.35 0.66 12.40; Ru50 -0.08 3.19 12.40; Ru51 -1.36 5.48 12.29; Ru54 2.78 3.17 12.39; Ru55 1.35 5.50 12.29; Ru57 -4.05 0.78 12.31; Ru58 -5.40 3.14 12.28; Ru60 -2.69 -1.57 12.29; Ru61 -1.39 0.76 12.29; Ru62 -2.71 3.12 12.29; Ru63 1.34 -3.87 12.29; Ru64 0.00 -1.58 12.29; Ru65 1.36 2.33 14.38; O66 1.28 0.53 14.40; O67 -0.16 3.31 14.39; O68 2.97 3.17 14.39; Cl69 -3.36 1.95 14.32", "saddle 5": "Ru49 1.36 0.66 12.40; Ru50 -0.09 3.19 12.39; Ru51 -1.36 5.48 12.29; Ru54 2.79 3.17 12.40; Ru55 1.35 5.50 12.29; Ru57 -4.05 0.78 12.32; Ru58 -5.39 3.14 12.28; Ru60 -2.70 -1.58 12.29; Ru61 -1.39 0.77 12.29; Ru62 -2.72 3.13 12.29; Ru63 1.34 -3.89 12.30; Ru64 0.01 -1.60 12.29; Ru65 1.35 2.33 14.37; O66 1.31 0.52 14.39; O67 -0.18 3.30 14.38; O68 2.94 3.19 14.39; Cl69 -2.69 0.82 14.33", "saddle 6": "Ru49 1.44 0.65 12.35; Ru50 -0.07 3.25 12.33; Ru51 -1.36 5.48 12.29; Ru54 2.60 3.07 12.43; Ru55 1.34 5.47 12.30; Ru57 -4.06 0.78 12.31; Ru58 -5.41 3.12 12.30; Ru60 -2.71 -1.56 12.32; Ru61 -1.42 0.74 12.24; Ru62 -2.69 3.15 12.38; Ru63 1.34 -3.90 12.30; Ru64 0.03 -1.56 12.38; Ru65 -0.01 1.56 14.19; O66 0.70 -0.31 13.98; O67 -1.23 3.12 13.98; O68 1.68 2.42 14.10; Cl69 -2.62 0.05 14.28", "the path's end": "Ru49 1.46 0.69 12.47; Ru50 -0.07 3.24 12.37; Ru51 -1.35 5.49 12.29; Ru54 2.62 3.09 12.38; Ru55 1.34 5.46 12.30; Ru57 -4.05 0.79 12.31; Ru58 -5.40 3.13 12.30; Ru60 -2.71 -1.57 12.31; Ru61 -1.45 0.73 12.20; Ru62 -2.70 3.16 12.38; Ru63 1.33 -3.88 12.30; Ru64 0.03 -1.53 12.37; Ru65 -0.22 1.45 14.18; O66 0.63 -0.42 13.98; O67 -1.27 3.16 13.97; O68 1.68 2.04 13.98; Cl69 -2.52 0.19 14.38"}, "notes_on_the_results": {"doubts": ["Intermediate 6 lies 0.64 eV above intermediate 5. No path up to it was converged, so a higher saddle may lie there.", "The single point of the lowest adsorbed product has a force of 0.18 eV/Å, where the run that made its structure had 0.02. That run had no spin, and the single point has moments.", "Another proposed path, which might be lower, came to nothing in DFT. It reacted in another way first.", "The single point of saddle 6 has a force of 0.09 eV/Å, where the run that made its structure had 0.01. That run had no spin, and the single point has moments."]}, "run_times": ["search for an adatom's site with the learned potential PET-MAD and D3(BJ), 2 runs (69 atoms): 505 to 752 s each on 16 vCPUs (AMD EPYC).", "r²SCAN+rVV10 relaxation, with the learned potential PET-MAD choosing the steps, 10 runs (64 to 69 atoms): 109 to 523 s each on 16 vCPUs (AMD EPYC, AMD EPYC 9755, Intel Xeon).", "r²SCAN+rVV10 single point, with a search for lower electronic states, 25 runs (64 to 69 atoms): 458 to 1,556 s each on 16 vCPUs (AMD EPYC, AMD EPYC 9755, Intel Xeon, Intel Xeon 6975P-C, Intel Xeon Platinum 8488C).", "r²SCAN+rVV10 relaxations of a molecule in the DFT code, from several shapes and spins (5 atoms): 1,779 s on 8 vCPUs (Intel Xeon).", "search for the step's paths with the learned potential PET-MAD and D3(BJ), 2 runs (69 atoms): 3,736 to 7,388 s each on 16 vCPUs (AMD EPYC).", "starts for a second search with the learned potential PET-MAD and D3(BJ), 2 runs (69 atoms): 254 to 358 s each on 8 vCPUs (AMD EPYC).", "searches for saddles and their ends with a learned potential, and not DFT, 9 runs (69 atoms): 16 to 173 s each on one shared H100.", "r²SCAN+rVV10 search for saddles and their ends in the DFT code, with the learned potential PET-MAD choosing the steps, 3 runs (69 atoms): 1,232 to 12,106 s each on 16 vCPUs (AMD EPYC, AMD EPYC 9755).", "search for the lowest product with the learned potential PET-MAD and D3(BJ) (69 atoms): 117 s on 16 vCPUs (AMD EPYC).", "r²SCAN+rVV10 relaxation of a molecule in the DFT code, with the learned potential PET-MAD choosing the steps, 3 runs (5 atoms): 66 to 232 s each on 8 vCPUs (AMD EPYC).", "r²SCAN+rVV10 single point of a molecule in the DFT code, with a search for lower electronic states, 3 runs (5 atoms): 32 to 46 s each on 8 vCPUs (AMD EPYC).", "rev-vdW-DF2 single point of a molecule in the DFT code, with a search for lower electronic states, 2 runs (5 atoms): 33 to 45 s each on 8 vCPUs (AMD EPYC, Intel Xeon).", "RPBE single point of a molecule in the DFT code, with a search for lower electronic states, 2 runs (5 atoms): 20 to 30 s each on 8 vCPUs (AMD EPYC, Intel Xeon).", "rev-vdW-DF2 single point, with a search for lower electronic states, 4 runs (64 to 69 atoms): 201 to 879 s each on 16 vCPUs (AMD EPYC, AMD EPYC 9755, Intel Xeon).", "RPBE single point, with a search for lower electronic states, 4 runs (64 to 69 atoms): 346 to 452 s each on 16 vCPUs (AMD EPYC, Intel Xeon, Intel Xeon 6975P-C).", "r²SCAN+rVV10 force constants by finite differences in the DFT code, 9 runs (64 to 69 atoms): 390 to 2,791 s each on 16 vCPUs (AMD EPYC, AMD EPYC 9755, Intel Xeon, Intel Xeon 6975P-C).", "r²SCAN+rVV10 force constants by finite differences in the DFT code, 2 runs (5 atoms): 310 to 311 s each on 8 vCPUs (AMD EPYC, Intel Xeon).", "single points on a second search's paths with the learned potential PET-MAD and D3(BJ) (69 atoms): 45 s on 4 vCPUs (AMD EPYC).", "rev-vdW-DF2 single points on 3 structures in the DFT code, with a search for lower electronic states (69 atoms): 586 s on 16 vCPUs (AMD EPYC).", "RPBE single points on 3 structures in the DFT code, with a search for lower electronic states (69 atoms): 615 s on 16 vCPUs (AMD EPYC).", "search for paths from an adatom's other sides with the learned potential PET-MAD and D3(BJ) (69 atoms): 1,165 s on 16 vCPUs (AMD EPYC).", "relaxations with a learned potential, and not DFT (69 atoms): 1 s on one shared H100.", "r²SCAN+rVV10 rough relaxation of a proposed saddle across its mode in the DFT code, with the learned potential PET-MAD choosing the steps, 12 runs (69 atoms): 129 to 487 s each on 16 vCPUs (AMD EPYC 9755, Intel Xeon 6975P-C).", "r²SCAN+rVV10 rough relaxation of a proposed minimum in the DFT code, with the learned potential PET-MAD choosing the steps, 10 runs (69 atoms): 144 to 472 s each on 16 vCPUs (AMD EPYC 9755).", "rev-vdW-DF2 single points on 7 structures in the DFT code, with a search for lower electronic states (69 atoms): 4,383 s on 16 vCPUs (AMD EPYC 9755).", "RPBE single points on 7 structures in the DFT code, with a search for lower electronic states (69 atoms): 3,740 s on 16 vCPUs (AMD EPYC 9755)."]}